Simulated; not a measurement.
{"formula": "Ca4Al6O13", "space_group": "I-43m", "property": "a calculation that gave no result", "of": {"calculation": "a search for hops corrected by DFT", "settings": {"ion": "O", "by": "vacancy", "directions": 1}}, "method": {"name": "a search for hops corrected by DFT, for the crystal as relaxed in r²SCAN", "program": "UPET 0.3.1, and the DFT code"}, "notes": ["The remaining notes are on the crystal's structure and ground state.", "The gap in r²SCAN is typically 20 to 30% too narrow, by our tests."], "caution": "The crystal's structure or ground state is in some doubt; see the notes after the results.", "structure": {"cell": {"a": 8.795}, "sites": [["Ca", "8c", 0.1538, 0.1538, 0.1538], ["Al", "12d", 0.25, 0.5, 0], ["O", "2a", 0, 0, 0], ["O", "24g", 0.1397, 0.1397, 0.4101]], "relaxed_in": "r²SCAN", "starting_structure": "a calculated one from the Materials Project"}, "ground_state": {"method": "r²SCAN", "program": "dft", "energy_above_hull_meV_per_atom": 38, "magnetic_order": "none"}, "notes_on_the_results": {"notes": ["No barrier is given for O by vacancies, since DFT didn't settle the saddle in 10 steps from the learned potential's structure. The search ran in the learned potential PET-MAD, in a supercell of 46 atoms that repeats every 8.8 Å, with the crystal's lattice held. The vacancy is made by removing O²⁻, against a uniform background charge. As the potential relaxes it in this supercell, without DFT, the vacancy is lowest at O1. It is 0.54 eV higher at O2. In r²SCAN, O1 is the lowest, and O2 is 0.81 eV higher. Energies are counted from the vacancy's lowest form, and the potential's values, in the same supercell, are in brackets. Those values and all of the potential's other figures below come from structures that the potential relaxed and DFT didn't. The vacancy's hops calculated in r²SCAN are one from O2 to O2, of 2.83 Å, with its saddle at 2.06 eV (3.81); one from O2 to O2, of 3.36 Å along ⟨110⟩, at 2.19 eV (4.16); one from O2 to O2, of 2.92 Å, at 2.25 eV (4.25). DFT's steps broke off before they had settled the saddle at 2.25 eV and the saddle at 2.19 eV, so each of those energies is only the last step's, and is no result. The potential's own energies, on structures that it relaxed and DFT didn't, give 3.81 eV in this supercell. Taken as they stand, DFT's give a path in all three directions at 2.06 eV. That figure comes from a run that broke down, so it is no result. The potential's own figures are also in doubt, since the vacancy's forms shift against each other by 0.42 eV between supercells of 46 and 184 atoms. Within one search, any second potential only recalculates the energies, with no atom moved, and its figures aren't given here.", "The remaining notes are on the crystal's structure and ground state.", "Learned potentials relaxed some other structures of this formula and put them higher, and DFT didn't calculate them, so one may still be lower."]}, "run_times": {"this_calculation": ["The learned potential PET-MAD, relaxations and nudged elastic bands for a vacancy's hops, then single points of the smaller cell in PET-OMat (45 atoms, at least 5 paths, minima and saddles relaxed again with 183 atoms): 15 min on 16 vCPUs (AMD EPYC).", "The learned potential PET-MAD, finite-difference Hessian to precondition DFT's steps, 5 runs (45 atoms): 32 to 42 s each on 4 vCPUs (AMD EPYC), summing to 3.2 min.", "r²SCAN single point, 44 runs (45 atoms, 1 k-point, charged cell): 9 to 21 s each on 4 vCPUs (AMD EPYC), summing to 10 min.", "Together these used 4.9 vCPU-hours."]}}